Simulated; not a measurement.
{"formula": "CuV2O6", "space_group": "C2/m", "property": "electric field gradients and quadrupole couplings", "method": {"name": "r²SCAN+U (U = 3 eV on Cu and 1 eV on V)", "program": "dft", "known_error": "In our tests on 74 crystals, none a known magnet or with a U, 83 quadrupole couplings lay typically 10% from the measured ones, but small ones can be far off, and in four salts with nearly degenerate d orbitals Fe's Mössbauer splittings were mostly 1.6 to 3 times too large."}, "notes": ["The gradients are for atoms at rest. Vzz is the tensor's principal value of largest size. A coupling is the size of eQVzz/h, for the isotope's tabulated quadrupole moment Q (Stone, IAEA, INDC(NDS)-0833, 2021). A site's number counts its element's sites in the structure's order.", "The gradients are those of the magnetic state, whose order, uneven filling of the orbitals or slight distortion can give a site a gradient or an asymmetry that the structure's symmetry forbids. Where it makes a site's atoms differ, the largest is given. An NQR line leaves out the hyperfine field of that order, which would split it.", "The remaining notes are on the crystal's structure and ground state.", "In our tests on ten oxides and oxychlorides of divalent Cu, the gap in r²SCAN with a U missed measured ones by 0.4 eV on average, and was from 1.0 too narrow to 0.4 too wide.", "r²SCAN+U can choose the wrong magnetic order, or give one to a crystal that really has none."], "caution": "Some of these results are doubtful; see the notes after them.", "structure": {"cell": {"a": 9.199, "b": 3.511, "c": 6.501, "beta": 109.41}, "sites": [["Cu", "2a", 0, 0, 0], ["V", "4i", 0.1968, 0, 0.6624], ["O", "4i", 0.035, 0, 0.73], ["O", "4i", 0.3042, 0, 0.4291], ["O", "4i", 0.3444, 0, 0.8917]], "relaxed_in": "r²SCAN+U (U = 3 eV on Cu and 1 eV on V)", "starting_structure": "a calculated one from the Alexandria database"}, "values": {"sites": {"Cu": {"Vzz_1e21_V_per_m2": 17.7, "asymmetry": 0.35, "Vzz_axis": "towards a neighbouring O", "isotope": "63Cu", "quadrupole_coupling_size_MHz": 94.2, "highest_NQR_line_MHz": 48.0}, "V": {"Vzz_1e21_V_per_m2": 4.89, "asymmetry": 0.53, "isotope": "51V", "quadrupole_coupling_size_MHz": 6.15, "highest_NQR_line_MHz": 1.28}, "O1": {"Vzz_1e21_V_per_m2": 3.56, "asymmetry": 0.85, "isotope": "17O", "quadrupole_coupling_size_MHz": 2.2, "highest_NQR_line_MHz": 0.598}, "O2": {"Vzz_1e21_V_per_m2": 4.97, "asymmetry": 0.62, "isotope": "17O", "quadrupole_coupling_size_MHz": 3.08, "highest_NQR_line_MHz": 0.866}, "O3": {"Vzz_1e21_V_per_m2": -3.43, "asymmetry": 0.31, "isotope": "17O", "quadrupole_coupling_size_MHz": 2.12, "highest_NQR_line_MHz": 0.625}}}, "ground_state": {"method": "r²SCAN+U", "program": "dft", "energy_above_hull_meV_per_atom": 1, "magnetic_order": "antiferromagnetic"}, "notes_on_the_results": {"notes": ["By Löwdin's projections, Cu's d orbitals hold 9.20 electrons, and dxy + dx²−y² − (dxz + dyz)/2 − dz² is +0.69, with z along the axis of Vzz. These counts move charge from anions to cations, so they compare only between sites with like neighbours, and to about 0.03 electron. A positive imbalance makes Vzz more positive, but uneven p orbitals, which aren't counted, often outweigh it.", "Where the asymmetry is near 1, Vzz's sign and axis say little.", "The remaining notes are on the crystal's structure and ground state.", "The electrons with a U may settle in several states, and this is the lowest that a search found in this cell."]}, "run_times": {"this_property": ["r²SCAN+U single point with electric field gradients (18 atoms, 225 k-points, spin-polarised): 28 s on 16 vCPUs (AMD EPYC).", "r²SCAN+U single point (18 atoms, 225 k-points, spin-polarised): 35 s on 16 vCPUs (AMD EPYC).", "Together these used 17 vCPU-minutes."]}}